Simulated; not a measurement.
{"formula": "Pb5S2I6", "space_group": "C2/m", "property": "a U for most anions' p and metals' d shells, and the gap", "method": {"name": "ACBN0, starting from the crystal as relaxed in r²SCAN+rVV10", "program": "Octopus 16.4; Quantum ESPRESSO 7.5", "run_in": "PBEsol+U by ACBN0", "as_run": ["Octopus calculated a U, less its J, for each shell below, from its own orbitals and occupations by ACBN0, self-consistently in PBEsol, without spin or spin–orbit coupling and with no atom moved."], "by_quantity": ["band gap: PBEsol with ACBN0's U's"], "in_general": "ACBN0 gives most anions' p shells and most metals' filled or filling d shells a U, from their Hartree–Fock energy, self-consistently in PBEsol without spin–orbit coupling. Its orbitals aren't orthogonalised, which can change gaps by 1 eV. A magnet starts from its ground state's order, and its orbitals' states aren't searched. On 67 crystals, four magnetic, our tests missed measured gaps by 0.5 eV on average, and by up to 2.4. Octopus calculates the U's and the bands, and Quantum ESPRESSO checks the gap with the same U's. Our own scripts read the gaps from them."}, "notes": ["Octopus calculated a U, less its J, for each shell below, from its own orbitals and occupations by ACBN0, self-consistently in PBEsol, without spin or spin–orbit coupling and with no atom moved.", "The band edges were sought on the k-mesh, and at the ground state's own edges and nearest valleys."], "values": {"band_gap_by_ACBN0_in_eV": 1.92, "mean_U_of_the_most_electronegative_anion's_p_shell_by_ACBN0_in_eV": 3.0}, "structure": {"cell": {"a": 14.4, "b": 4.451, "c": 14.642, "beta": 98.04}, "sites": [["Pb", "2a", 0, 0, 0], ["Pb", "4i", 0.127, 0, 0.4637], ["Pb", "4i", 0.216, 0, 0.7606], ["S", "4i", 0.281, 0, 0.5951], ["I", "4i", 0.1193, 0, 0.2036], ["I", "4i", 0.3633, 0, 0.0645], ["I", "4i", 0.4268, 0, 0.3557]], "relaxed_in": "r²SCAN+rVV10", "starting_structure": "a measured one from the Crystallography Open Database"}, "notes_on_the_results": {"notes": ["Hubbard U: Pb1 5d 14.70, Pb2 5d 14.68, Pb3 5d 14.69, I1 5p 3.00, I2 5p 3.11, I3 5p 2.81 and S 3p 0.60 eV. No other shell gets one. A state counts towards a U by its share on that shell, so the U is smaller, often by half, where the shell's band mixes with another.", "Band gap: those U's give 1.92 eV (Quantum ESPRESSO, which checks it, gives 1.92 eV). It is direct. In plain PBEsol, on the same structure, the gap is 1.66 eV."]}, "run_times": {"this_calculation": ["Octopus, PBEsol ACBN0 self-consistent DFT+U ground state with a second run without U (13 atoms, 16 k-points, 90×26×44 real-space grid): 28 min on 16 vCPUs (Intel Xeon)."]}}